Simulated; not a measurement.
{"material": "amorphous Si₅₇Ge₂₉Ca₁₄ oxide", "nominal_atomic_percent": {"Ca": 4.9, "Ge": 10.14, "O": 65.03, "Si": 19.93}, "how_its_cells_were_made": "The learned potential PET-MAD-S 1.6 cooled 6 melts of about 100 atoms (starting temperature 3900 to 4400 K) at 86 to 97 K/ps, with its pressure corrected to DFT's, to 45% of their starting temperature, and then to 300 K in a few ps. VASP, in r²SCAN+rVV10 without spin, then relaxed each glass's atoms and volume at 0 K. Springs kept the hot anions from pairing. So fast a quench leaves more disorder than a real glass has, and the composition may really crystallise or unmix.", "cell": "Number 4 of 6. One cell's values scatter about the glass's.", "atoms_in_the_cell": {"Ca": 5, "Ge": 10, "O": 65, "Si": 20}, "structure": {"method": "A learned potential's quench, last relaxed in r²SCAN+rVV10 by our DFT code.", "cubic_cell_side_angstrom": 11.355, "positions_angstrom": {"Ca": [[2.1, 2.66, 3.16], [5.54, 3.57, 4.06], [0.52, 6.56, 11.02], [1.65, 9.75, 1.24], [8.96, 6.56, 1.51]], "Ge": [[10.56, 9.17, 3.44], [4.21, 2.99, 8.64], [6.26, 7.76, 4.89], [3.92, 8.15, 8.6], [7.14, 2.81, 9.07], [6.55, 9.5, 7.68], [0.29, 11.28, 7.06], [6.05, 9.13, 1.93], [10.26, 0.43, 2.26], [1.24, 8.35, 6.98]], "O": [[7.75, 3.83, 5.24], [11.18, 6.45, 1.79], [8.5, 1.25, 5.65], [3.71, 2.7, 5.01], [8.76, 9.96, 10.93], [9.64, 5.78, 10.77], [4.81, 9.54, 7.96], [9.95, 11.32, 7.5], [6.15, 10.77, 2.43], [8.39, 2.02, 8.15], [3.92, 3.86, 10.14], [3.52, 1.36, 8.82], [4.42, 9.04, 1.28], [7.77, 3.9, 10.26], [11.09, 8.59, 11.07], [0.07, 6.38, 4.52], [2.43, 0.48, 2.06], [10.24, 3.2, 10.12], [3.68, 5.27, 5.48], [1.43, 3.8, 5.53], [4.51, 7.75, 10.19], [6.98, 8.41, 0.56], [9.37, 3.91, 1.15], [10.87, 10.83, 0.9], [9.29, 2.62, 3.41], [1.45, 10.98, 8.35], [6.18, 10.6, 10.75], [6.64, 1.82, 3.46], [7.11, 1.28, 0.86], [8.6, 0.1, 2.57], [6.09, 1.65, 9.83], [11.1, 7.43, 6.98], [0.73, 9.84, 6.17], [2.22, 7.48, 5.86], [9.79, 8.4, 4.79], [1.27, 4.3, 10.05], [3.88, 4.18, 2.62], [5.82, 3.41, 8.05], [2.33, 7.88, 0.3], [2.38, 0.05, 10.8], [4.44, 6.49, 1.29], [4.28, 6.85, 7.48], [2.3, 6.32, 2.98], [6.98, 8.7, 6.18], [2.4, 5.13, 0.66], [2.15, 8.34, 8.51], [4.55, 1.06, 0.48], [0.11, 3.63, 7.81], [7.22, 8.77, 9.14], [0.28, 4.01, 2.89], [3.11, 3.71, 7.51], [7.27, 11.09, 7.51], [6.63, 6.07, 5.13], [0.95, 1.8, 9.49], [10.99, 1.89, 1.75], [0.69, 1.44, 6.29], [2.38, 2.54, 0.48], [8.54, 5.56, 3.37], [4.53, 7.77, 4.96], [9.16, 6.07, 5.93], [9.57, 8.88, 1.95], [10.94, 10.87, 3.62], [0.78, 8.44, 3.1], [6.69, 8.16, 3.25], [10.19, 3.24, 5.67]], "Si": [[0.73, 6.73, 3.06], [8.52, 0.71, 7.19], [3.03, 3.82, 5.89], [3.31, 5.51, 1.99], [2.97, 1.01, 0.68], [10.05, 9.5, 0.45], [2.55, 3.91, 11.0], [3.9, 7.75, 0.38], [8.11, 5.41, 4.86], [10.39, 7.05, 5.55], [8.86, 2.67, 4.95], [0.27, 3.23, 9.34], [2.12, 0.71, 9.33], [0.26, 3.02, 6.33], [3.68, 6.81, 5.95], [7.11, 0.75, 2.42], [9.26, 4.24, 10.89], [7.28, 9.41, 10.63], [5.99, 0.8, 11.18], [10.35, 3.31, 2.34]]}}, "density": {"method": "The volume that VASP's r²SCAN+rVV10 gave after the learned potential's quench.", "known_error": "It was 4% from the measured density (root mean square) in 45 oxide glasses and dense films.", "g_per_cm3": 2.87}, "thermal_conductivity": {"method": "Calculated by the harmonic theory of Allen and Feldman, in r²SCAN+rVV10 without spin, by our plane-wave PAW DFT code. That relaxed the cell's atoms again at its volume, to 0.003 eV/Å, and found its force constants by perturbation theory, at 500 eV and Γ. They were interpolated to 4×4×4 wavevectors, with the long-ranged forces of the Born charges. A mode's diffusivity sums its couplings to the others by the heat flux, and we gave that sum's delta function a Gaussian's standard deviation of 1.3 meV, which is four spacings of the lower half of the modes. The modes have Bose–Einstein statistics, and the structure is frozen at every temperature. Anharmonicity, the long free paths of sound waves, any electrons' heat and a film's interfaces are left out.", "known_error": "It usually reads low, and it failed its check on films. For about 55 bulk oxide glasses at room temperature, it gave a median 0.8 of the measured value, and 0.65 to 1.1 for eight in ten. About a quarter of those were measured as diffusivities, which we multiplied by our own heat capacities. For 19 oxide and nitride films the median was 0.8 too, but that range was 0.5 to 1.6, and it predicted the changes between one laboratory's films no better than assuming none. In–Zn and In–Ga–Zn oxides read 0.45 to 0.75, and no oxide of Hf or Zr could be checked. Other temperatures are nearly unchecked, and the cold values can be much lower still, as Si₃N₄'s was at 100 K.", "cautions": ["Some of these results are doubtful; see the notes after them."], "at_300_k_w_per_m_k": 0.641, "along_x_y_and_z_at_300_k_w_per_m_k": [0.695, 0.593, 0.635], "by_temperature_w_per_m_k": {"100 K": 0.374, "150 K": 0.485, "200 K": 0.555, "250 K": 0.605, "300 K": 0.641, "400 K": 0.692, "500 K": 0.725, "600 K": 0.746}, "notes_on_the_results": {"cautions": ["In this cell, some interpolated modes away from Γ are imaginary, and are left out."]}}, "dielectric_response": {"method": "Perturbation theory in r²SCAN+rVV10 by our DFT code, on a shifted 2×2×2 mesh, with the ions' part from the harmonic modes at Γ. One soft mode can dominate that part in a cell.", "known_error": "These weren't themselves checked against measurements. In 356 oxide cells both constants were a median 2% above those of a method in VASP, whose static constant erred by about 25% against measured oxides. That one was 1.6 to 1.8 times too high for five of nine films with much La or Zr, and only 0.4 to 0.6 of the four highest measured constants, those of Nb₂O₅, SrTa₂O₆, LaLuO₃ and a bismuth borate.", "electronic_dielectric_constant": 2.45, "static_dielectric_constant": 6.19, "mean_born_charges_e": {"Ca": 2.34, "Ge": 3.22, "O": -1.65, "Si": 3.18}}, "run_times": ["r²SCAN+rVV10 relaxation, perturbation theory with a field and Allen–Feldman sums in our DFT code (100 atoms): 394 s on 16 vCPUs (AMD EPYC)."]}